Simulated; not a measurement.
{"formula": "C2H5NaO6P2Zn", "space_group": "P2_1/c", "property": "point defect", "of": {"defect": "O vacancy", "site": ["O", "4e", 0.3802, 0.5425, 0.0753]}, "method": {"name": "DD-RSH-CAM supercell at one k-point, with the atoms held where r²SCAN+rVV10 left them after a search in PBEsol, and corrected for its size", "program": "VASP 6.6.1, with our DFT code for the band gap and the permittivities, and pydefect 0.10.1 for the correction", "known_error": "Seven anion vacancies' levels were 0.2 eV from measured ones on average."}, "notes": ["Only the nearest neighbours are listed, so longer bonds may be left out.", "In our tests on nine oxides of Zn, Cd or main-group metals, DD-RSH-CAM's gap was always wider than the measured one, by 0.7 eV on average. So this gap may be too wide, and levels may lie nearer one edge or both than is given.", "The remaining notes are on the crystal's structure and ground state.", "The gap in r²SCAN+rVV10 is typically 20 to 30% too narrow, by our tests."], "caution": "Some of these results are doubtful; see the notes after them.", "structure": {"cell": {"a": 5.235, "b": 16.1, "c": 9.866, "beta": 120.79}, "sites": [["Na", "4e", 0.2431, 0.1501, 0.3197], ["Zn", "4e", 0.4801, 0.6882, 0.3931], ["H", "4e", 0.0944, 0.5623, 0.5933], ["H", "4e", 0.2216, 0.6097, 0.7775], ["H", "4e", 0.2348, 0.5122, 0.9753], ["H", "4e", 0.2665, 0.1233, 0.675], ["H", "4e", 0.3825, 0.093, 0.869], ["C", "4e", 0.2525, 0.6078, 0.6759], ["C", "4e", 0.4265, 0.0842, 0.7727], ["P", "4e", 0.1563, 0.7082, 0.5811], ["P", "4e", 0.3345, 0.5231, 0.2192], ["O", "4e", 0.0152, 0.5382, 0.1723], ["O", "4e", 0.1478, 0.2355, 0.9459], ["O", "4e", 0.1476, 0.7005, 0.4231], ["O", "4e", 0.3802, 0.5425, 0.0753], ["O", "4e", 0.3987, 0.7309, 0.19], ["O", "4e", 0.4336, 0.0756, 0.1447]], "relaxed_in": "r²SCAN+rVV10", "starting_structure": "a measured one from the Crystallography Open Database"}, "values": {"host_band_gap_eV": 9.16, "stable_charges": null, "transition_levels": [{"charges": "+2/0", "above_valence_band_eV": null, "below_conduction_band_eV": null}]}, "ground_state": {"method": "r²SCAN+rVV10", "program": "our DFT code", "energy_above_hull_meV_per_atom": 30, "magnetic_order": "none"}, "notes_on_the_results": {"notes": ["Charges from +2 to −2 were calculated, in a supercell of 136 atoms whose images lie 9.9 Å apart. There, at one mean-value k-point, away from Γ, VASP relaxed ten defect structures with PBEsol, and then, with r²SCAN+rVV10, the best at each charge that the defect held. A relaxation stops, often at its first step in the second functional, once it is predicted to gain under 4 meV more in the first or 8 meV in the second, and that gain is counted. One that runs out of steps may have up to 50 meV left. The size correction (after Kumagai and Oba) uses a static permittivity of 4.7 to 5.1 by axis. Of three sites it is on the one that is lowest at a charge of 0, by 0.27 and 0.51 eV in PBEsol. Its other charges were started only there, and on another site its levels may differ. Of the six sites that O has, only three were calculated.", "VASP then ran DD-RSH-CAM on three of the defect's structures and on the perfect cell, with the atoms held. Those are the states that were stable in r²SCAN or might become so, and the hybrid hasn't tested any other charge. The valence-band top is the perfect cell's highest level, moved by r²SCAN's step from its k-point to the true top, and the gap of 9.2 eV is DD-RSH-CAM's by our DFT code. DD-RSH-CAM's share of exact exchange falls from 100% at short range to 39% at long range, which is the inverse of the crystal's electronic permittivity, and is half way between at 0.4 Å.", "The study in r²SCAN has these doubts. At a charge of +2, but for the move of the valence-band top to HSE06's, holes are bound hardly more deeply than in the perfect crystal, if at all, and may lie on the host. So that charge isn't counted. Whether a charge more positive than 0 is stable isn't known, since that turns on an energy that this method can't give. The hybrid ran only on its structures, so a level beside a charge of +2 isn't settled here either.", "As the Fermi level rises through the gap, the defect's charge seems to go from +2 to 0. (+2/0) isn't settled, and came out 3.11 eV above the valence-band top and 6.05 eV below the conduction-band bottom. It takes more than one electron at once, but there the charge +1 lies 0.07 eV higher, so near that a negative U isn't shown. No negative state was found to be stable in the gap.", "Counting from the valence-band top, the study from r²SCAN+rVV10's energies, in HSE06's gap of 6.6 eV, has (+2/0) at 1.50 eV. That puts (+2/0) 5.07 eV below HSE06's conduction-band bottom. Not all of that study's levels are settled.", "At a charge of 0, one H atom nearby moves 1.0 Å, into the empty site, and then has 1 P at 1.41 Å. At a charge of +2, one H atom nearby moves 1.1 Å away from the site, and then has 1 O at 0.99 Å.", "At a charge of +2, DD-RSH-CAM leaves a force of 1.9 eV/Å, net of any in the perfect cell, on an atom, so that state might gain up to some tenths of an eV by relaxing."]}, "run_times": {"this_property": ["Our DFT code, r²SCAN DFPT permittivity and Born charges with their ground state (68 atoms, 12 k-points, further k-points of its own for the field's response): 57 s on 16 vCPUs (Intel Xeon).", "Our DFT code, RPA@r²SCAN dielectric matrix at one q-point with its ground state (68 atoms, 2 k-points, 2,980 empty bands, 100 eV screening cutoff): 6.6 min on 16 vCPUs (AMD EPYC).", "Our DFT code, DD-RSH-CAM single point (68 atoms, 8 k-points): 2.1 min on 32 vCPUs (Intel Xeon).", "Our DFT code, r²SCAN single point, 2 runs (68 atoms): 12 s (12 k-points) and 19 s (56 k-points) on 16 vCPUs (AMD EPYC).", "Our DFT code, r²SCAN single point with band energies, 4 runs (68 atoms): from 13 s (12 k-points, bands at 10 k-points) to 31 s (30 k-points, bands at 4 k-points) on 16 vCPUs, summing to 86 s.", "Our DFT code, HSE06 single point (68 atoms, 8 k-points): 3.2 min on 32 vCPUs (Intel Xeon).", "Our DFT code, r²SCAN DFPT Γ-point phonons, permittivity and Born charges with their ground state (68 atoms, 12 k-points, further k-points of its own for the field's response): 5.5 min on 16 vCPUs (Intel Xeon).", "pydefect, finite-size charge corrections, 11 runs: 2 to 3 s each on 4 vCPUs, summing to 23 s.", "Its runs, timed or not, include those on the perfect crystal, and the semilocal search for the defect's structures."]}}